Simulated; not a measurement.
{"formula": "PaIrPd2", "space_group": "P4/mmm", "property": "Mössbauer parameters", "of": {"nucleus": "193Ir"}, "method": {"name": "r²SCAN", "program": "dft", "known_error": "These runs use's own PAW data, which differ from the ground state's."}, "notes": ["Spin–orbit coupling is left out, which can move the gradients at and beside Pa and Ir. In our tests it moved some heavy elements' by next to nothing, and Bi's in Bi₂Se₃ by over half.", "The remaining notes are on the crystal's structure and ground state.", "Few compounds of Pa have been made, so a missing competing phase is likelier than usual.", "DFT can miss strong correlation in the 5f bands of protactinium, so the real states at the Fermi level may be quite different."], "values": {"sites": {"Ir": {"isomer_shift_mm_per_s": 0.68, "quadrupole_splitting_mm_per_s": -3.25, "Vzz_1e21_V_per_m2": -21.1, "asymmetry": 0, "Vzz_axis": "along c"}}}, "structure": {"cell": {"a": 4.012, "c": 4.275}, "sites": [["Pa", "1a", 0, 0, 0], ["Ir", "1c", 0.5, 0.5, 0], ["Pd", "2e", 0, 0.5, 0.5]], "relaxed_in": "r²SCAN", "starting_structure": "a calculated one from the Open Quantum Materials Database"}, "ground_state": {"method": "r²SCAN", "program": "dft", "energy_above_hull_meV_per_atom": 0, "magnetic_order": "none"}, "notes_on_the_results": {"notes": ["The parameters are for atoms at rest. Velocities are for the γ ray of 73 keV. The splitting has the sign of eQVzz, for the ground level's tabulated quadrupole moment Q of +751 mb (Stone, IAEA, INDC(NDS)-0833, 2021).", "By Löwdin's projections in the DFT code, Ir's d orbitals hold 7.94 electrons, and dxy + dx²−y² − (dxz + dyz)/2 − dz² is −0.04, with z along the axis of Vzz. These counts move charge from anions to cations, so they compare only between sites with like neighbours, and to about 0.03 electron. A positive imbalance makes Vzz more positive, but uneven p orbitals, which aren't counted, often outweigh it.", "The isomer shift is against Ir metal, from the density at the nucleus by a straight line that is fitted to the measured shifts of 7 sites. So few sites make the known error itself unsure, and five of them are complex ions, which we calculated in salts of our own choice.", "The remaining notes are on the crystal's structure and ground state.", "Spin–orbit coupling takes the ground state's density of states at the Fermi level from 0.21 to 0.16 per eV per atom."]}, "run_times": {"this_property": ["r²SCAN single point with electric field gradients (4 atoms, 14,112 k-points): 2.8 min on 4 vCPUs (Intel Xeon).", "r²SCAN single point with electric field gradients on a coarser k-mesh as a check (4 atoms, 5,780 k-points): 79 s on 4 vCPUs (Intel Xeon).", "r²SCAN single point (4 atoms, 3,042 k-points): 22 s on 4 vCPUs (AMD EPYC).", "Together these used 18 vCPU-minutes."]}}